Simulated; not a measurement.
{"formula": "AgCuCdSiSe4", "space_group": "I-4", "property": "electronic permittivity and Born charges", "method": {"name": "HSE06 perturbation theory, with the ions held, on the structure from r²SCAN", "program": "dft", "known_error": "In our tests of HSE06 on 19 crystals without moments, the electronic permittivity was typically 2% from the measured one, and at worst 35% too low."}, "notes": ["The indices and the reflectance, at normal incidence, hold well below the gap and above the vibrations, and the polarisability is by Clausius and Mossotti's relation. A single permittivity is a mean over directions, and the single index and the reflectance follow from the mean electronic permittivity. The principal indices are listed lowest first, and the birefringence is their spread.", "Tensors have x along a and y in the plane of a and b, and a Born tensor is that of the atom at its site's listed position, with a row for each direction of the field.", "The structure's stability wasn't tested in HSE06.", "The remaining notes are on the crystal's structure and ground state.", "r²SCAN puts Cu's and Ag's filled d levels too high, so such a compound's gap is typically 0.6 to 1.1 eV too narrow, and can close."], "caution": "Some of these results are doubtful; see the notes after them.", "values": {"electronic_permittivity": 6.93, "refractive_index": 2.63, "principal_refractive_indices": [2.626, 2.635, 2.635], "birefringence": 0.009, "reflectance_below_the_gap": 0.202, "electronic_polarisability_Å3_per_formula_unit": 30.4, "electronic_permittivity_tensor": [[6.94, 0, 0], [0, 6.94, 0], [0, 0, 6.89]], "born_charges_e": [{"site": "Ag", "mean": 1.11, "tensor": [[1.09, -0.05, 0], [0.05, 1.09, 0], [0, 0, 1.16]]}, {"site": "Cu", "mean": 0.94, "tensor": [[0.89, 0.09, 0], [-0.09, 0.89, 0], [0, 0, 1.03]]}, {"site": "Cd", "mean": 2.42, "tensor": [[2.79, 0.07, 0], [-0.07, 2.79, 0], [0, 0, 1.69]]}, {"site": "Si", "mean": 2.67, "tensor": [[2.72, -0.05, 0], [0.05, 2.72, 0], [0, 0, 2.58]]}, {"site": "Se", "mean": -1.79, "tensor": [[-1.88, 0.68, 0.25], [0.7, -1.87, -0.27], [0.26, -0.19, -1.62]]}]}, "structure": {"cell": {"a": 5.832, "c": 11.269}, "sites": [["Ag", "2a", 0, 0, 0], ["Cu", "2b", 0, 0, 0.5], ["Cd", "2c", 0, 0.5, 0.25], ["Si", "2d", 0, 0.5, 0.75], ["Se", "8g", 0.2054, 0.2622, 0.6265]], "relaxed_in": "r²SCAN", "starting_structure": "a calculated one from the Open Quantum Materials Database"}, "ground_state": {"method": "r²SCAN", "program": "dft", "energy_above_hull_meV_per_atom": 12, "magnetic_order": "none"}, "notes_on_the_results": {"notes": ["Where the gap without exact exchange is narrow or closed, as it is here, HSE06's electronic permittivity can be far off."]}, "run_times": {"this_property": ["HSE06 single point (8 atoms, 4×4×4 k-mesh): 29 s on 16 vCPUs (AMD EPYC).", "HSE06 DFPT permittivity and Born charges with their ground state (8 atoms, 4×4×4 k-mesh, 8×8×8 k-mesh for the field's response in a reduced basis, 2×2×2 k-mesh for the exact exchange in that response): 7.3 min on 32 vCPUs (AMD EPYC).", "Together these used 4.0 vCPU-hours."]}}